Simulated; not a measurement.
{"defect": "Ge in place of Al", "place": "2.4 Å from the electrode's outer plane at interface 1", "stack": "amorphous Al₂O₃ between Mo(110) electrodes with 6.2 more O per nm²", "series": ["Ge in place of the oxide's cation, in a stack of amorphous Al₂O₃ between Mo(110) electrodes with 6.2 more O per nm², by its depth", "Impurities in place of the oxide's cation at interface 1, in a stack of amorphous Al₂O₃ between Mo(110) electrodes with 6.2 more O per nm², by the element", "Ge in place of the oxide's cation at the interface, for amorphous Al₂O₃ between electrodes, by the electrode"], "model": "The clean cell has 259 atoms and an area of 112 Å², with sides of 10.3 and 10.9 Å. It repeats the electrode and the oxide with no vacuum, so it's a shorted capacitor with two interfaces, whose outer planes of metal are 19.3 Å apart. The electrode is 5 atomic planes of bcc Mo(110). It has r²SCAN's lattice. The oxide has 7 O atoms beyond its formula for each interface. So thin a glass lies partly in layers along the electrodes. The learned potential PET-MAD melted the oxide and cooled it over 19 ps to its bulk's density, with springs that kept the electrode whole and the layers from mixing. r²SCAN took one of 3 such stacks, in which less space charge was frozen than in the lowest, tried 14 local disturbances on it (none of the last round lowered it by over 0.06 eV), and relaxed its atoms and period. It is one model, and a real interface has many structures. A barrier comes from a straight line through the oxide's inner potentials, extended towards the metal, though in a glass they can bend. ", "method": "Plane-wave PAW DFT, with waves that fade out about a cutoff of 510 eV and end at 561, a shifted 2×2×1 k-mesh and 0.2 eV of Gaussian smearing, extrapolated to none. The meta-GGA r²SCAN relaxed all the atoms. The screened hybrid HSE06, the meta-GGA LAK and the GGA PBEsol are single points on its structures. Each functional's last run had a search for lower electronic states, and a free spin unless a note says otherwise. A hybrid gives the oxide the widest gap of these, and is the least suited to the metal. The learned potential PET-MAD relaxed 14 starts at this site. r²SCAN relaxed 4 of the resulting forms. Before r²SCAN's lowest form was chosen, another learned potential relaxed 64 distortions of the best so far, and r²SCAN relaxed 2 of the new forms that it gave. The lattice is the clean stack's. Every formation energy includes r²SCAN's step to a 4×4×1 mesh, which is −0.05 eV. The oxide's band edges are its bulk's in the same functional, lined up by the potential at its inner atoms. A glass's lie in the tails of its bands. The cell is neutral, so any charge on the defect comes from the electrodes, whose Fermi level sets it. Every value is for this cell's 8.9 × 10¹³ defects per cm², with no correction to a lone defect. Inside the oxide that density favours smaller charges, lowers a positive defect's levels and raises a negative one's. No value has vibrations or temperature.", "known_errors": "Against 10 measured barriers for electrons, in stacks with stoichiometric interfaces, HSE06 was 1.34 eV off on average (42% of their size), mostly too low. That failed our check, as it did no better between like cases than predicting no change. Against 8 measured barriers for electrons, in stacks with oxidised interfaces, HSE06 was 0.80 eV off on average (25% of their size), mostly too low. That failed our check, as it did no better between like cases than predicting no change. A defect's shift of the barrier had the measured sign in 9 of 9 cases in HSE06, as a median over sites, though 7 of those medians were under 0.1 eV. No formation energy or size of a shift was checked. Where this model's barriers differ from a real gate's, a defect inside the oxide can take another charge there, and its energy differs by about its charge times that. In r²SCAN, doubling the cell's area (at one k-point) lowered the formation energies of charged defects inside the oxide by 0.07 to 0.21 eV in HfO₂ (four cases, averaging 3.5% of their mean size) and by 0.4 to 0.5 eV in SiO₂ (three, 23%). It moved two in amorphous Al₂O₃ by −0.1 and +0.7 eV, the second of which had rebuilt the small cell's glass, and two at an interface by up to 0.06 eV. A harder search, from other random starts, agreed within 0.02 eV in 22 of 23 sampled cases, and lowered one O vacancy in a glass by 1.4 eV (23%). Both used only PET-MAD. Further starts from another learned potential lowered 5 of 50 cases by over 0.1 eV, by a median of 0.4 eV (19%) and up to 4.8, and the method says whether this case had those. No search annealed, so a lower form can still be missed, above all in a glass.", "notes": ["In r²SCAN the bonding also changed over 5 Å from the defect (Mo72–O163), which is particular to this model, and the bands' shifts include that dipole."], "conventions": "A formation energy exchanges atoms with Ge and fcc Al. A solid element has its r²SCAN structure and no spin, and a hybrid's energy for a metal is a doubtful zero. Edges and peaks count from the Fermi level, and the near atoms' places from the defect, with z rising through the oxide from interface 1 to 2. The barrier runs from the Fermi level to the oxide's conduction edge. The bands' shift fades towards a far electrode because the two are shorted. The barrier's shift follows that of the bands back to the nearer interface, and a positive one raises the electrode's effective work function. A peak is one in the density of Kohn–Sham states on the oxide's atoms near the defect, between −5 and +2.8 eV, and isn't a charge transition level. An orbital of both spins that lay wholly on those atoms would count as two states.", "the_site_in_the_clean_stack_in_r²SCAN": [{"atom": "Al113", "bonds_angstrom": ["O 1.80", "O 1.83", "O 1.84", "O 1.88", "O 2.05"], "bader_charge": 2.56}], "formation_energy_eV": {"HSE06": 3.62, "LAK": 3.88, "r²SCAN": 3.82, "PBEsol": 3.28}, "electron_barrier_of_the_clean_interface_eV": {"HSE06": 1.79, "LAK": 1.5, "r²SCAN": 1.46, "PBEsol": 1.01}, "shift_of_that_barrier_eV": {"HSE06": -0.13, "LAK": -0.13, "r²SCAN": -0.1, "PBEsol": -0.08}, "agreement_of_the_functionals": {"formation_energy": "the same sign in all, with a spread of 0.60 eV, or 16% of its mean size", "shift_of_the_barrier": "the same sign in all, with a spread of 0.05 eV, or 45% of its mean size"}, "relaxed_structure": {"r²SCAN": {"bonds_angstrom": {"Ge260": {"O97": 1.84, "O227": 1.89, "O214": 1.93, "Mo80": 3.09}}, "broken_bonds_angstrom": {"Mo71–O247": 2.97, "Mo72–O163": 2.71, "Mo80–O165": 3.12}, "largest_move_of_a_host_atom_angstrom": {"within 5 Å": 0.41, "beyond": 0.31}, "near_atoms_angstrom": {"Ge260": [0.0, 0.0, 0.0], "O97": [0.38, 1.48, 1.02], "O227": [-1.55, -0.61, 0.9], "O214": [0.76, -1.22, 1.28], "O251": [2.05, -0.44, -1.16], "O150": [-0.27, -2.33, -1.27], "Mo67": [1.14, 0.82, -2.51], "Al222": [-0.81, -1.95, 2.03], "Al225": [-2.89, 0.45, 0.62], "Mo80": [-1.4, 1.43, -2.35], "Mo71": [-1.32, -1.27, -2.61], "O247": [-3.0, 0.68, -1.12], "Al226": [2.4, -1.07, 1.98], "Al142": [2.03, 2.03, 1.63], "O168": [2.99, 0.49, 1.41], "Al217": [-0.35, 3.11, 1.38], "Mo70": [1.42, -1.94, -2.45]}}}, "other_minima_without_the_electronic_search": {"r²SCAN": [{"eV_higher": 0.61, "bonded_to": "three O and one Al"}, {"eV_higher": 0.87, "bonded_to": "three O and one Mo"}, {"eV_higher": 1.05, "bonded_to": "three O"}]}, "electrons": {"HSE06": {"oxide_edges_nearest_the_defect_in_the_clean_stack_eV": {"valence": -3.65, "conduction": 1.79}, "those_edges_as_the_layer_of_defects_shifts_them_eV": {"valence": -3.71, "conduction": 1.72}, "peaks_that_it_adds_in_that_gap": [{"eV": -3.5, "state": "filled", "states_on_the_near_atoms": 0.4, "mostly_on": ["Ge260", "O251", "O150"]}, {"eV": 1.49, "state": "empty", "states_on_the_near_atoms": 0.5, "mostly_on": ["Ge260", "O251", "O214"]}], "bader_electrons_gained_by_the_electrode": -0.23, "bader_charges": {"Ge260": 1.53, "O97": -1.59, "O227": -1.57, "O214": -1.56, "Mo80": 0.23}, "their_changes_from_the_clean_stack": {"O97": 0.14, "O227": 0.14, "O214": 0.15, "Mo80": -0.01}, "spin_on_the_near_atoms_muB": 0.0, "shift_of_the_oxide's_bands_eV_by_distance_from_that_interface": {"4 Å": -0.09, "8 Å": -0.1, "10 Å": -0.07, "13 Å": -0.06, "16 Å": -0.05}}, "LAK": {"oxide_edges_nearest_the_defect_in_the_clean_stack_eV": {"valence": -2.98, "conduction": 1.5}, "those_edges_as_the_layer_of_defects_shifts_them_eV": {"valence": -3.04, "conduction": 1.44}, "peaks_that_it_adds_in_that_gap": [{"eV": 1.3, "state": "empty", "states_on_the_near_atoms": 0.5, "mostly_on": ["Ge260", "O251", "O214"]}], "bader_electrons_gained_by_the_electrode": -0.29, "bader_charges": {"Ge260": 1.52, "O97": -1.61, "O227": -1.59, "O214": -1.58, "Mo80": 0.22}, "their_changes_from_the_clean_stack": {"O97": 0.13, "O227": 0.13, "O214": 0.14, "Mo80": 0.01}, "spin_on_the_near_atoms_muB": 0.0, "shift_of_the_oxide's_bands_eV_by_distance_from_that_interface": {"4 Å": -0.09, "8 Å": -0.1, "10 Å": -0.07, "13 Å": -0.06, "16 Å": -0.04}}, "r²SCAN": {"oxide_edges_nearest_the_defect_in_the_clean_stack_eV": {"valence": -2.92, "conduction": 1.46}, "those_edges_as_the_layer_of_defects_shifts_them_eV": {"valence": -2.96, "conduction": 1.41}, "peaks_that_it_adds_in_that_gap": [{"eV": 1.19, "state": "empty", "states_on_the_near_atoms": 0.5, "mostly_on": ["Ge260", "O251", "O214"]}], "bader_electrons_gained_by_the_electrode": -0.25, "bader_charges": {"Ge260": 1.48, "O97": -1.59, "O227": -1.57, "O214": -1.56, "Mo80": 0.24}, "their_changes_from_the_clean_stack": {"O97": 0.15, "O227": 0.15, "O214": 0.16, "Mo80": 0.0}, "spin_on_the_near_atoms_muB": 0.0, "shift_of_the_oxide's_bands_eV_by_distance_from_that_interface": {"4 Å": -0.07, "8 Å": -0.08, "10 Å": -0.05, "13 Å": -0.05, "16 Å": -0.04}}, "PBEsol": {"oxide_edges_nearest_the_defect_in_the_clean_stack_eV": {"valence": -2.6, "conduction": 1.01}, "those_edges_as_the_layer_of_defects_shifts_them_eV": {"valence": -2.64, "conduction": 0.98}, "peaks_that_it_adds_in_that_gap": [{"eV": -2.2, "state": "filled", "states_on_the_near_atoms": 0.4, "mostly_on": ["Ge260", "O251", "O97", "O150"]}], "bader_electrons_gained_by_the_electrode": -0.21, "bader_charges": {"Ge260": 1.43, "O97": -1.54, "O227": -1.52, "O214": -1.51, "Mo80": 0.24}, "their_changes_from_the_clean_stack": {"O97": 0.15, "O227": 0.15, "O214": 0.17, "Mo80": -0.02}, "spin_on_the_near_atoms_muB": 0.0, "shift_of_the_oxide's_bands_eV_by_distance_from_that_interface": {"4 Å": -0.05, "8 Å": -0.06, "10 Å": -0.04, "13 Å": -0.04, "16 Å": -0.04}}}, "run_times": ["search of the defect's forms with the learned potential PET-MAD (259 atoms): 275 s on 16 vCPUs (AMD EPYC).", "relaxation with r²SCAN, 8 runs (259 atoms): 69 to 597 s each on 16 vCPUs (AMD EPYC, AMD EPYC 9755, Intel Xeon, Intel Xeon 6975P-C).", "single point with r²SCAN, 4 runs (259 atoms): 315 to 1,170 s each on 16 vCPUs (AMD EPYC, Intel Xeon).", "relaxations with a learned potential, and not DFT (259 atoms): 16 s on one shared H100.", "single point with HSE06 (259 atoms): 155 s on one H200.", "run in the DFT code that needed a larger machine (259 atoms): 2,941 s on 32 vCPUs (AMD EPYC).", "single point with HSE06 (259 atoms): 182 s on one H100.", "single point with LAK, 2 runs (259 atoms): 894 to 1,437 s each on 16 vCPUs (AMD EPYC).", "single point with PBEsol, 2 runs (259 atoms): 379 to 1,645 s each on 16 vCPUs (AMD EPYC, Intel Xeon)."]}